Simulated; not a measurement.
{"series": "Competing phases: rutile TiO₂ with 1 Pb for Ti in 8 formula units, made neutral, in the lowest arrangement found, stress-free", "what_changes": "what makes it neutral", "about": "These values are gathered from the members' own records, and the series may have further members that aren't given here. A pair of members is compared in the methods that have both. The methods disagree on it if two put it in opposite orders, each by more than any stated margin, and it's otherwise too close to tell if one is within that margin. Signs are counted likewise. A percentage is null where the mean size is within the margin. Agreement between methods doesn't show that they're right.", "quantities": [{"quantity": "the anatase phase's energy over the rutile one's, in meV per formula unit", "methods_and_checks": ["DFT in VASP at 0 K, in small ordered cells, from structures that the learned potential PET-MAD proposed. Each functional has its own relaxations, but for HSE06, which is on the r²SCAN+rVV10 structures. Of the checks against measurements that bear on such cells, r²SCAN+rVV10 passed none and missed 1, as the members' records say. A doped cell is one arrangement in one shape of cell, either of which can decide the sign of a change. Every method here puts undoped anatase, brookite and α-PbO₂-type TiO₂ below rutile, though all three are measured to lie above it."], "members": [{"member": "1 O vacancy", "note": "The rutile cell is partly rebuilt, since its framework has 2 bonds that the ideal phase lacks. The anatase cell ends in a different form in each functional, so their values are for different structures, in which some distances differ by about 0.9 Å or more, even at one volume. The anatase cell is partly rebuilt, since in r²SCAN+rVV10 its framework has 5 bonds that the ideal phase lacks. The anatase cell is partly rebuilt, since in PBEsol its framework has 2 bonds that the ideal phase lacks. The anatase cell is partly rebuilt, since in the LDA its framework has 7 bonds that the ideal phase lacks. The anatase cell is at the edge of what counts as that phase, since in the LDA its bonds or its shape have changed by more than the search itself allowed. The functionals end in different forms of the anatase cell, whose framework's bonds number 47 in r²SCAN+rVV10, 45 in PBEsol and 49 in the LDA. HSE06's energy for the anatase cell isn't for the form that r²SCAN+rVV10 kept, but for another of that functional's relaxed forms, which HSE06 puts 28 meV per formula unit lower.", "r²SCAN+rVV10": 2.8, "PBEsol": -42.7, "LDA": -6.5, "HSE06": -80.2}, {"member": "2 F for O", "r²SCAN+rVV10": -123.2, "PBEsol": -133.1, "LDA": -135.9, "HSE06": -167.3}, {"member": "2 Ta for Ti", "note": "As the cell repeats, its added Pb and Ta atoms form an endless network of sites under 4.7 Å apart. The rutile cell ends in another form in PBEsol than in r²SCAN+rVV10 and the LDA, so their values are for different structures, in which some distances differ by about 1.8 Å or more, even at one volume. The functionals end in different forms of the rutile cell, whose framework's bonds number 45 in r²SCAN+rVV10, 44 in PBEsol and 47 in the LDA. The anatase cell ends in another form in the LDA than in r²SCAN+rVV10 and PBEsol, so their values are for different structures, in which some distances differ by about 0.9 Å or more, even at one volume. HSE06's energy for the rutile cell isn't for the form that r²SCAN+rVV10 kept, but for another of that functional's relaxed forms, which HSE06 puts 29 meV per formula unit lower.", "r²SCAN+rVV10": -102.6, "PBEsol": -122.5, "LDA": -120.6, "HSE06": -170.3}, {"member": "2 interstitial H", "note": "The rutile cell ends in another form in PBEsol than in the LDA, so their values are for different structures, in which some distances differ by about 0.5 Å or more, even at one volume.", "r²SCAN+rVV10": -75.8, "PBEsol": -97.3, "LDA": -97.4, "HSE06": -117.5}], "agreement": {"margin": 1.5, "all methods": {"on_each_member's_sign": {"agree": 3, "disagree": 1}, "on_each_pair's_order": {"agree": 5, "disagree": 1}}, "PBEsol against r²SCAN+rVV10": {"on_each_member's_sign": {"agree": 3, "disagree": 1}, "on_each_pair's_order": {"agree": 6, "disagree": 0}, "mean_difference": -24.2, "mean_absolute_difference_as_percent_of_the_mean_size": 31.8, "mean_absolute_difference_in_changes_between_members_as_percent_of_their_mean_size": 26.8}, "LDA against r²SCAN+rVV10": {"on_each_member's_sign": {"agree": 3, "disagree": 1}, "on_each_pair's_order": {"agree": 6, "disagree": 0}, "mean_difference": -15.4, "mean_absolute_difference_as_percent_of_the_mean_size": 20.2, "mean_absolute_difference_in_changes_between_members_as_percent_of_their_mean_size": 10.4}, "HSE06 against r²SCAN+rVV10": {"on_each_member's_sign": {"agree": 3, "disagree": 1}, "on_each_pair's_order": {"agree": 5, "disagree": 1}, "mean_difference": -59.1, "mean_absolute_difference_as_percent_of_the_mean_size": 77.7, "mean_absolute_difference_in_changes_between_members_as_percent_of_their_mean_size": 36.4}}}, {"quantity": "the α-PbO₂-type phase's energy over the rutile one's, in meV per formula unit", "methods_and_checks": ["DFT in VASP at 0 K, in small ordered cells, from structures that the learned potential PET-MAD proposed. Each functional has its own relaxations, but for HSE06, which is on the r²SCAN+rVV10 structures. Of the checks against measurements that bear on such cells, r²SCAN+rVV10 passed none and missed 1, as the members' records say. A doped cell is one arrangement in one shape of cell, either of which can decide the sign of a change. Every method here puts undoped anatase, brookite and α-PbO₂-type TiO₂ below rutile, though all three are measured to lie above it."], "members": [{"member": "1 O vacancy", "note": "The rutile cell is partly rebuilt, since its framework has 2 bonds that the ideal phase lacks. The α-PbO₂-type cell ends in another form in PBEsol than in the LDA, so their values are for different structures, in which some distances differ by about 0.5 Å or more, even at one volume. The α-PbO₂-type cell is partly rebuilt, since in r²SCAN+rVV10 and the LDA its framework has 6 bonds that the ideal phase lacks. The α-PbO₂-type cell is partly rebuilt, since in PBEsol its framework has 7 bonds that the ideal phase lacks. The α-PbO₂-type cell is at the edge of what counts as that phase, since in r²SCAN+rVV10, PBEsol and the LDA its bonds or its shape have changed by more than the search itself allowed.", "r²SCAN+rVV10": -65.3, "PBEsol": -57.4, "LDA": -62.1, "HSE06": -55.0}, {"member": "2 F for O", "note": "The α-PbO₂-type cell is partly rebuilt, since its framework has 2 bonds that the ideal phase lacks. The functionals end in different forms of the α-PbO₂-type cell, whose framework's bonds number 50 in r²SCAN+rVV10, 47 in PBEsol and 49 in the LDA.", "r²SCAN+rVV10": -11.4, "PBEsol": 29.2, "LDA": -6.3, "HSE06": 60.1}, {"member": "2 Ta for Ti", "note": "As the cell repeats, its added Pb and Ta atoms form an endless network of sites under 4.7 Å apart. The rutile cell ends in another form in PBEsol than in r²SCAN+rVV10 and the LDA, so their values are for different structures, in which some distances differ by about 1.8 Å or more, even at one volume. The functionals end in different forms of the rutile cell, whose framework's bonds number 45 in r²SCAN+rVV10, 44 in PBEsol and 47 in the LDA. The α-PbO₂-type cell is partly rebuilt, since its framework has 3 bonds that the ideal phase lacks. HSE06's energy for the rutile cell isn't for the form that r²SCAN+rVV10 kept, but for another of that functional's relaxed forms, which HSE06 puts 29 meV per formula unit lower.", "r²SCAN+rVV10": -123.0, "PBEsol": -76.7, "LDA": -132.4, "HSE06": -43.2}], "agreement": {"margin": 1.5, "all methods": {"on_each_member's_sign": {"agree": 2, "disagree": 1}, "on_each_pair's_order": {"agree": 2, "disagree": 1}}, "PBEsol against r²SCAN+rVV10": {"on_each_member's_sign": {"agree": 2, "disagree": 1}, "on_each_pair's_order": {"agree": 3, "disagree": 0}, "mean_difference": 31.6, "mean_absolute_difference_as_percent_of_the_mean_size": 47.5, "mean_absolute_difference_in_changes_between_members_as_percent_of_their_mean_size": 34.4}, "LDA against r²SCAN+rVV10": {"on_each_member's_sign": {"agree": 3, "disagree": 0}, "on_each_pair's_order": {"agree": 3, "disagree": 0}, "mean_difference": -0.367, "mean_absolute_difference_as_percent_of_the_mean_size": 8.9, "mean_absolute_difference_in_changes_between_members_as_percent_of_their_mean_size": 13.0}, "HSE06 against r²SCAN+rVV10": {"on_each_member's_sign": {"agree": 2, "disagree": 1}, "on_each_pair's_order": {"agree": 2, "disagree": 1}, "mean_difference": 53.9, "mean_absolute_difference_as_percent_of_the_mean_size": 80.9, "mean_absolute_difference_in_changes_between_members_as_percent_of_their_mean_size": 62.3}}}]}